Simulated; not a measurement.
{"formula": "Y4C2SeS", "space_group": "P-6m2", "property": "refractive index and optical absorption", "method": {"name": "r²SCAN by independent particles, moved to HSE06's gap, without excitons, local fields, phonons or spin–orbit coupling", "program": "dft", "known_error": "In our tests on 54 crystals with direct gaps over 1.2 eV, it missed the refractive index measured below the gap by 3% on average, while Abbe numbers were about a quarter too high, and absorption near the edge was often only half the measured."}, "caution": "Some of these results are doubtful; see the notes after them.", "structure": {"cell": {"a": 3.738, "c": 13.078}, "sites": [["Y", "2g", 0, 0, 0.3564], ["Y", "2h", "1/3", "2/3", 0.1523], ["C", "2i", "2/3", "1/3", 0.2542], ["Se", "1a", 0, 0, 0], ["S", "1d", "1/3", "2/3", 0.5]], "relaxed_in": "r²SCAN", "starting_structure": "a calculated one from the Open Quantum Materials Database"}, "values": {"refractive_index_at_long_wavelengths": 3.29, "electronic_permittivity": 10.8, "refractive_index_at_589_nm": 3.21, "refractive_index_at_589_nm_by_polarisation": {"across c": 3.09, "along c": 3.52}, "birefringence_at_long_wavelengths": 0.359, "birefringence_at_589_nm": 0.43, "abbe_number": null, "onset_of_direct_absorption_at_1_per_μm_eV": 0.99, "onset_above_band_gap_eV": 0.43, "onset_of_direct_absorption_at_10_per_μm_eV": 1.25, "direct_absorption_at_589_nm_per_μm": 19, "efficiency_of_an_ideal_solar_cell_0.5_μm_thick_by_direct_absorption_percent": 13.1}, "ground_state": {"method": "r²SCAN", "program": "dft", "energy_above_hull_meV_per_atom": 22, "magnetic_order": "none"}, "notes_on_the_results": {"notes": ["Every transition is moved up by 0.39 eV, which makes the least direct gap 0.99 eV, as in HSE06. The band gap in HSE06 is 0.57 eV, and without phonons nothing is absorbed between the two.", "The transition across r²SCAN's least direct gap, at M, is allowed: its Kane energy 2|p|²/m is 1.47 eV, as a mean over polarisations (2.2 across c and 0.00 along c).", "Some polarisation reaches 1 per μm at 0.99 eV, and at 1.42 eV all of them do, a spread of 0.43 eV. By axis, it is first reached at 0.99 eV across c and 1.42 eV along c.", "Up to 8 eV, the mean ε₂, smoothed by 0.1 eV, has peaks of 11 at 3.0 eV, 8.4 at 5.2 eV and 8.7 at 6.8 eV.", "Light of 589 nm lies above the direct gap, so the index there is the real part of a complex one, which we haven't tested and which can change fast with the wavelength. The mean index rises by 0.0182 from 656 to 486 nm, for an Abbe number of 120.8, which doesn't count, since the crystal absorbs at or near those wavelengths.", "Sunlight (AM1.5G) offers 64.0 mA/cm² above the band gap of 0.57 eV, of which a film 500 nm thick on a mirror, with no reflection at its front, absorbs 48.5 by direct transitions. With only the radiative loss of a perfect absorber with that gap, a film's efficiency would be 13.1%.", "The onsets share the error of HSE06's gap. In our tests on 27 semiconductors to which it gave under 1 eV, HSE06 missed the measured gap by 0.2 eV on average.", "The remaining notes are on the crystal's structure and ground state.", "In r²SCAN, a gap as narrow as this crystal's is often half the real one, or less."]}, "run_times": {"this_property": ["HSE06 single point with band energies, 2 runs (8 atoms, 98 k-points): 22 s (bands at 2 k-points) and 35 s (bands at 5 k-points) on 16 vCPUs (AMD EPYC).", "r²SCAN single point with independent-particle optics (8 atoms, 300 k-points, 89 bands, k·p interpolation between the k-points): 36 s on 4 vCPUs (AMD EPYC).", "r²SCAN single point with independent-particle optics (8 atoms, 300 k-points, 1 k-point for the optics, 32 empty bands): 11 s on 4 vCPUs (AMD EPYC).", "Together these used 18 vCPU-minutes."]}}